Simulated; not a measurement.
{"formula": "TiMn2B4", "space_group": "Immm", "property": "electric field gradients and quadrupole couplings", "method": {"name": "r²SCAN", "program": "dft", "known_error": "In our tests on 74 crystals, none a known magnet or with a U, 83 quadrupole couplings lay typically 10% from the measured ones, but small ones can be far off, and in four salts with nearly degenerate d orbitals Fe's Mössbauer splittings were mostly 1.6 to 3 times too large."}, "notes": ["The gradients are for atoms at rest. Vzz is the tensor's principal value of largest size. A coupling is the size of eQVzz/h, for the isotope's tabulated quadrupole moment Q (Stone, IAEA, INDC(NDS)-0833, 2021). A site's number counts its element's sites in the structure's order.", "The gradients are those of the magnetic state, whose order, uneven filling of the orbitals or slight distortion can give a site a gradient or an asymmetry that the structure's symmetry forbids. Where it makes a site's atoms differ, the largest is given. An NQR line leaves out the hyperfine field of that order, which would split it.", "The remaining notes are on the crystal's structure and ground state.", "r²SCAN can give a metal moments that are too large, or that the real one lacks, and can choose the wrong order."], "caution": "Some of these results are doubtful; see the notes after them.", "values": {"sites": {"Ti": {"Vzz_1e21_V_per_m2": -1.76, "asymmetry": 0.06, "isotope": "49Ti", "quadrupole_coupling_size_MHz": 10.5, "highest_NQR_line_MHz": 2.25}, "Mn": {"Vzz_1e21_V_per_m2": -2.36, "asymmetry": 0.94, "isotope": "55Mn", "quadrupole_coupling_size_MHz": 18.8, "highest_NQR_line_MHz": 5.03}, "B1": {"Vzz_1e21_V_per_m2": -0.09, "asymmetry": 0.64, "Vzz_axis": "along a", "isotope": "11B", "quadrupole_coupling_size_MHz": 0.089, "highest_NQR_line_MHz": 0.047}, "B2": {"Vzz_1e21_V_per_m2": 0.27, "asymmetry": 0.26, "Vzz_axis": "along b", "isotope": "11B", "quadrupole_coupling_size_MHz": 0.264, "highest_NQR_line_MHz": 0.134}}}, "structure": {"cell": {"a": 2.978, "b": 3.111, "c": 12.845}, "sites": [["Ti", "2a", 0, 0, 0], ["Mn", "4j", 0.5, 0, 0.1874], ["B", "4i", 0, 0, 0.4313], ["B", "4j", 0.5, 0, 0.3573]], "relaxed_in": "r²SCAN", "starting_structure": "a calculated one, made by putting other elements into a structure from the Materials Project or the Crystallography Open Database and relaxing it with the learned potential PET-OMat"}, "ground_state": {"method": "r²SCAN", "program": "dft", "energy_above_hull_meV_per_atom": 31, "magnetic_order": "ferromagnetic"}, "notes_on_the_results": {"notes": ["By Löwdin's projections, B1's p orbital along the axis of Vzz holds 0.88 electrons, and the two across it 0.92 each on average; B2's p orbital along the axis of Vzz holds 0.93 electrons, and the two across it 0.92 each on average. These counts move charge from anions to cations, so they compare only between sites with like neighbours, and to about 0.03 electron. In our tests an imbalance of under 0.2 electron followed the gradient poorly.", "At Ti and Mn, a coarser mesh of k-points may change the gradient by up to a quarter, or by 0.04 × 10²¹ V/m² where it is small.", "Where the asymmetry is near 1, Vzz's sign and axis say little."]}, "run_times": {"this_property": ["r²SCAN single point with electric field gradients, 2 runs (7 atoms, spin-polarised): 26 s (3,087 k-points) and 49 s (6,561 k-points) on 16 vCPUs (AMD EPYC).", "r²SCAN single point (7 atoms, 1,536 k-points, spin-polarised): 29 s on 16 vCPUs (AMD EPYC).", "Together these used 28 vCPU-minutes."]}}